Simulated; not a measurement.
{"formula": "Ca2AuZn", "space_group": "P2_1/m", "property": "electric field gradients and quadrupole couplings", "method": {"name": "r²SCAN", "program": "dft", "known_error": "These runs use's own PAW data, which differ from the ground state's."}, "notes": ["The gradients are for atoms at rest. Vzz is the tensor's principal value of largest size. A coupling is the size of eQVzz/h, for the isotope's tabulated quadrupole moment Q (Stone, IAEA, INDC(NDS)-0833, 2021). A site's number counts its element's sites in the structure's order.", "Spin–orbit coupling is left out, which can move the gradients at and beside Au. In our tests it moved some heavy elements' by next to nothing, and Bi's in Bi₂Se₃ by over half."], "caution": "Some of these results are doubtful; see the notes after them.", "structure": {"cell": {"a": 5.927, "b": 4.43, "c": 8.372, "beta": 110.89}, "sites": [["Ca", "2e", 0.2067, 0.25, 0.4308], ["Ca", "2e", 0.2178, 0.25, 0.9251], ["Au", "2e", 0.6288, 0.25, 0.2839], ["Zn", "2e", 0.6376, 0.25, 0.7818]], "relaxed_in": "r²SCAN", "starting_structure": "a calculated one from the Alexandria database"}, "values": {"sites": {"Ca1": {"Vzz_1e21_V_per_m2": -0.5, "asymmetry": 0.02, "isotope": "43Ca", "quadrupole_coupling_size_MHz": 0.495, "highest_NQR_line_MHz": 0.106}, "Ca2": {"Vzz_1e21_V_per_m2": -0.8, "asymmetry": 0.66, "isotope": "43Ca", "quadrupole_coupling_size_MHz": 0.79, "highest_NQR_line_MHz": 0.161}, "Au": {"Vzz_1e21_V_per_m2": 13.4, "asymmetry": 0.93, "Vzz_axis": "along c", "isotope": "197Au", "quadrupole_coupling_size_MHz": 177, "highest_NQR_line_MHz": 101}, "Zn": {"Vzz_1e21_V_per_m2": 4.7, "asymmetry": 0.44, "isotope": "67Zn", "quadrupole_coupling_size_MHz": 13.9, "highest_NQR_line_MHz": 4.02}}}, "ground_state": {"method": "r²SCAN", "program": "dft", "energy_above_hull_meV_per_atom": 21, "magnetic_order": "none"}, "notes_on_the_results": {"notes": ["By Löwdin's projections in the DFT code, Au's d orbitals hold 9.71 electrons, and dxy + dx²−y² − (dxz + dyz)/2 − dz² is −0.01, with z along the axis of Vzz. These counts move charge from anions to cations, so they compare only between sites with like neighbours, and to about 0.03 electron. A positive imbalance makes Vzz more positive, but uneven p orbitals, which aren't counted, often outweigh it.", "The gradient at Au is less sure than the known error says. Those of linear gold(I) were 11 to 38% too small, and those of square-planar gold(III) up to 1.9 mm/s off, most of all where the measured one is near zero.", "At Ca1, Ca2 and Zn, a coarser mesh of k-points may change the gradient by up to a quarter, or by 0.04 × 10²¹ V/m² where it is small.", "Where the asymmetry is near 1, Vzz's sign and axis say little."]}, "run_times": {"this_property": ["r²SCAN single point with electric field gradients (8 atoms, 1,920 k-points): 2.6 min on 16 vCPUs (Intel Xeon).", "r²SCAN single point with electric field gradients on a coarser k-mesh as a check (8 atoms, 968 k-points): 1.9 min on 4 vCPUs (Intel Xeon).", "r²SCAN single point (8 atoms, 490 k-points): 17 s on 16 vCPUs (AMD EPYC).", "Together these used 53 vCPU-minutes."]}}